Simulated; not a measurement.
{"formula": "V3AuN", "space_group": "Cmmm", "property": "electric field gradients and quadrupole couplings", "method": {"name": "r²SCAN", "program": "dft", "known_error": "These runs use the DFT code's usual PAW data, as the ground state did."}, "notes": ["The gradients are for atoms at rest. Vzz is the tensor's principal value of largest size. A coupling is the size of eQVzz/h, for the isotope's tabulated quadrupole moment Q (Stone, IAEA, INDC(NDS)-0833, 2021). A site's number counts its element's sites in the structure's order.", "Spin–orbit coupling is left out, which can move the gradients at and beside Au. In our tests it moved some heavy elements' by next to nothing, and Bi's in Bi₂Se₃ by over half.", "The gradients are those of the magnetic state, whose order, uneven filling of the orbitals or slight distortion can give a site a gradient or an asymmetry that the structure's symmetry forbids. Where it makes a site's atoms differ, the largest is given. An NQR line leaves out the hyperfine field of that order, which would split it.", "The remaining notes are on the crystal's structure and ground state.", "A non-collinear magnetic order, of which none was calculated, may be lower.", "r²SCAN can give a metal moments that are too large, or that the real one lacks, and can choose the wrong order."], "caution": "Some of these results are doubtful; see the notes after them.", "values": {"sites": {"V1": {"Vzz_1e21_V_per_m2": -5.77, "asymmetry": 0.01, "isotope": "51V", "quadrupole_coupling_size_MHz": 7.25, "highest_NQR_line_MHz": 1.55}, "V2": {"Vzz_1e21_V_per_m2": -2.76, "asymmetry": 0.92, "isotope": "51V", "quadrupole_coupling_size_MHz": 3.47, "highest_NQR_line_MHz": 0.677}, "V3": {"Vzz_1e21_V_per_m2": -5.94, "asymmetry": 0.07, "isotope": "51V", "quadrupole_coupling_size_MHz": 7.47, "highest_NQR_line_MHz": 1.6}, "Au": {"Vzz_1e21_V_per_m2": 7.13, "asymmetry": 0.9, "Vzz_axis": "along b (along its bonds to Au and V)", "isotope": "197Au", "quadrupole_coupling_size_MHz": 94.4, "highest_NQR_line_MHz": 53.2}, "N": {"Vzz_1e21_V_per_m2": -0.25, "asymmetry": 0.45, "isotope": "14N", "quadrupole_coupling_size_MHz": 0.125, "highest_NQR_line_MHz": 0.108}}}, "structure": {"cell": {"a": 5.582, "b": 11.411, "c": 3.987}, "sites": [["V", "4e", 0.25, 0.25, 0], ["V", "4g", 0.2415, 0, 0], ["V", "4j", 0, 0.1276, 0.5], ["Au", "4j", 0, 0.3738, 0.5], ["N", "4i", 0, 0.126, 0]], "relaxed_in": "r²SCAN", "starting_structure": "a calculated one from the Alexandria database"}, "ground_state": {"method": "r²SCAN", "program": "dft", "energy_above_hull_meV_per_atom": 33, "magnetic_order": "antiferromagnetic"}, "notes_on_the_results": {"notes": ["By Löwdin's projections in the DFT code, Au's d orbitals hold 9.54 electrons, and dxy + dx²−y² − (dxz + dyz)/2 − dz² is −0.01, with z along the axis of Vzz. These counts move charge from anions to cations, so they compare only between sites with like neighbours, and to about 0.03 electron. A positive imbalance makes Vzz more positive, but uneven p orbitals, which aren't counted, often outweigh it.", "The gradient at Au is less sure than the known error says. Those of linear gold(I) were 11 to 38% too small, and those of square-planar gold(III) up to 1.9 mm/s off, most of all where the measured one is near zero.", "At V1, V2, V3 and N, a coarser mesh of k-points may change the gradient by up to a quarter, or by 0.04 × 10²¹ V/m² where it is small.", "Where the asymmetry is near 1, Vzz's sign and axis say little.", "The remaining notes are on the crystal's structure and ground state.", "The crystal lies 33 meV per atom above another structure of this formula, one from our own calculations in space group Pm-3m."]}, "run_times": {"this_property": ["r²SCAN single point with electric field gradients (20 atoms, 768 k-points, spin-polarised): 3.4 min on 16 vCPUs (Intel Xeon).", "r²SCAN single point with electric field gradients on a coarser k-mesh as a check (20 atoms, 500 k-points, spin-polarised): 3.2 min on 16 vCPUs (Intel Xeon).", "r²SCAN single point (20 atoms, 500 k-points, spin-polarised): 4.4 min on 16 vCPUs (Intel Xeon).", "Together these used 2.9 vCPU-hours."]}}